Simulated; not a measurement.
{"formula": "KPbCr2F9", "space_group": "Pnma", "property": "magnetic ordering temperature, exchange couplings and magnons", "method": {"name": "r²SCAN+U (U = 1 eV on Cr) fit to collinear orders' energies, with a classical Monte Carlo", "program": "The DFT code and UppASD 6.0.2", "known_error": "On oxides and fluorides with a U it was mostly too low, and came within a quarter of the measured ordering temperature for 7 of 9 in our first test but only 1 of 11 in a second, where it gave 0.1 to 2 times the measured one, and it was far too high for a ferromagnetic iodide."}, "notes": ["The couplings are from the energies of collinear orders, with the relaxed crystal held. 12 runs were made, in cells of up to 104 atoms. The k-meshes have 8 to 16 points.", "The Curie–Weiss temperature is much rougher than an ordering temperature, and can have the wrong sign where couplings compete.", "A coupling's neighbours are the number of such pairs that an atom of its first site has, on average.", "With the same couplings, quantum spins S would have mean-field and Curie–Weiss temperatures (S + 1)/S times as large as these classical ones.", "With a U the couplings and magnons may still be too strong. Classical spins order too low, which can hide that in the temperature.", "An element's sites are numbered as they come in the structure.", "The values leave out spin–orbit coupling.", "The remaining notes are on the crystal's structure and ground state.", "In our tests on five chlorides and bromides, the gap in r²SCAN with a U was up to 1.5 eV too narrow. We have tested no fluoride, whose gap may be several eV too narrow.", "r²SCAN+U can choose the wrong magnetic order, or give one to a crystal that really has none."], "caution": "Some of these results are doubtful; see the notes after them.", "values": {"curie_temperature_K": null, "mean_field_temperature_K": 57, "curie_weiss_temperature_K": -56, "model_keeps_the_order": true, "magnon_bandwidth_meV": 9.9, "mean_spins_with_what_they_induce_μB": {"Cr1": 3.0, "Cr2": 3.0}, "chief_couplings": [{"pair": "Cr1–Cr2", "distance_Å": 3.71, "neighbours": 1, "spins": "opposed", "J_meV": -2.54}, {"pair": "Cr1–Cr2", "distance_Å": 3.79, "neighbours": 2, "spins": "opposed", "J_meV": -6.07}, {"pair": "Cr2–Cr2", "distance_Å": 5.3, "neighbours": 2, "spins": "parallel", "J_meV": 0.08}]}, "structure": {"cell": {"a": 9.811, "b": 5.403, "c": 13.956}, "sites": [["K", "4c", 0.2324, 0.25, 0.2026], ["Pb", "4c", 0.4449, 0.25, 0.8902], ["Cr", "4c", 0.0667, 0.25, 0.843], ["Cr", "4c", 0.268, 0.25, 0.4934], ["F", "4c", 0.1486, 0.25, 0.3881], ["F", "4c", 0.2437, 0.25, 0.7899], ["F", "4c", 0.3833, 0.25, 0.606], ["F", "8d", 0.0148, 0.0121, 0.751], ["F", "8d", 0.1207, 0.0018, 0.935], ["F", "8d", 0.1548, 0.0083, 0.5517]], "relaxed_in": "r²SCAN+U (U = 1 eV on Cr)", "starting_structure": "a measured one from the Crystallography Open Database"}, "ground_state": {"method": "r²SCAN+U", "program": "dft", "energy_above_hull_meV_per_atom": 0, "magnetic_order": "ferrimagnetic"}, "notes_on_the_results": {"notes": ["They are fitted to E = −Σ J e·e over pairs of unit vectors, so a positive J favours parallel spins. There are 7 couplings, out to 5.4 Å, which take in those of longer bonds. Of the couplings, 4 are too small to tell from none, and taken as none. The fit misses the energies by 0.03 meV per spin, where those energies span 15 meV per spin.", "All of one atom's couplings add up to: Cr1 +14.7, Cr2 +14.8 meV. In such a sum each counts as positive where it favours this order. In the model, parallel spins lie 15 meV per spin above this order, with the structure held.", "In the model this order is stable against every small turn, so no spiral, canting or other order lies lower.", "In a classical Monte Carlo (UppASD) it orders at 2.2 K, against 57 K in mean field. Its couplings of over a twentieth of the strongest join the spins only into chains. The Monte Carlo's figure then rests on what little holds the order together, and on the shape of the sample that was simulated, so it isn't given as a value. Whether and where the real crystal orders would also depend on quantum fluctuations and on the anisotropy, which is left out.", "The magnons are from linear spin-wave theory without anisotropy, and long waves travel at 3.7 km/s in the fastest direction. The long waves' speed in the slowest direction couldn't be settled.", "The remaining notes are on the crystal's structure and ground state.", "Its opposed Cr moments are equal, as in an antiferromagnet, and it counts as ferrimagnetic only because no symmetry relates their sites."]}, "run_times": {"this_property": ["r²SCAN+U single point, 12 runs (spin-polarised): from 13 s (52 atoms, 16 k-points) to 2.3 min (104 atoms, 8 k-points) on 16 vCPUs, summing to 7.3 min.", "UppASD, classical Heisenberg Monte Carlo temperature scan with the model's ground state and spin waves (8 spins and 16 couplings per cell, supercells of some thousands of spins): 41 s on 16 vCPUs (AMD EPYC).", "Together these used 2.1 vCPU-hours."]}}